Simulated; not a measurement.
{"formula": "C14H10ClNO6", "space_group": "P-1", "property": "relaxed structure and formation energy", "method": {"name": "r²SCAN+rVV10", "program": "dft", "known_error": "On molecular and organic crystals with hydrogen in our tests, none with a Hubbard U, it put 14 formation energies 0.1 eV per atom below their measured enthalpies, and made volumes 5% too small, on average. Its competing phases and elements may have used any of our builds. Put on one zero, their energies agreed within 0.13 meV per atom in nine of ten, but about one magnetic run in fifty ended in another state."}, "notes": ["The hull is built from a list of measured and predicted phases of these elements, in the same method. Most of those were relaxed by a learned potential and then loosely by DFT, which in a few left the potential's cell as it was.", "The formation energy leaves out zero-point energy, which matters with so much hydrogen, and in our tests those of compounds rich in N–H bonds lay 0.06 to 0.19 eV per atom below their measured enthalpies.", "The cohesive energy is relative to free atoms, and not to free molecules.", "An organic compound can lie far above the hull and still keep, since its bonds change only over high barriers.", "The groups are judged by their atoms' distances, and leave out bonds to metals.", "A label such as C1 counts that element's sites, in the structure's order.", "The formation energy is relative to graphite, H₂ molecules, O₂ molecules, N₂ molecules and Cl₂ molecules.", "Our list of phases has no other structure of this formula, so none was compared.", "In a crystal of molecules, the gap in r²SCAN+rVV10 was typically 35 to 45% narrower than by G₀W₀ in our tests."], "structure": {"cell": {"a": 6.675, "b": 7.93, "c": 13.359, "alpha": 79.47, "beta": 88.56, "gamma": 66.54}, "sites": [["C", "2i", 0.0125, 0.0039, 0.1556], ["C", "2i", 0.0518, 0.7181, 0.6514], ["C", "2i", 0.0595, 0.5902, 0.7395], ["C", "2i", 0.0928, 0.874, 0.2456], ["C", "2i", 0.137, 0.0976, 0.1089], ["C", "2i", 0.214, 0.7854, 0.6285], ["C", "2i", 0.2461, 0.527, 0.8026], ["C", "2i", 0.3021, 0.8347, 0.2885], ["C", "2i", 0.3447, 0.0615, 0.1503], ["C", "2i", 0.3864, 0.6959, 0.3809], ["C", "2i", 0.3999, 0.7211, 0.6933], ["C", "2i", 0.4115, 0.5896, 0.7781], ["C", "2i", 0.4244, 0.9311, 0.2387], ["C", "2i", 0.4775, 0.6212, 0.0796], ["H", "2i", 0.0465, 0.7032, 0.3514], ["H", "2i", 0.0689, 0.4596, 0.244], ["H", "2i", 0.09, 0.7517, 0.9952], ["H", "2i", 0.1473, 0.9686, 0.8763], ["H", "2i", 0.1958, 0.8873, 0.5597], ["H", "2i", 0.2374, 0.3275, 0.9351], ["H", "2i", 0.3724, 0.4361, 0.5217], ["H", "2i", 0.4144, 0.1007, 0.7291], ["H", "2i", 0.4388, 0.1362, 0.1121], ["H", "2i", 0.4709, 0.2304, 0.3236], ["O", "2i", 0.0344, 0.211, 0.7113], ["O", "2i", 0.0622, 0.2277, 0.0225], ["O", "2i", 0.2803, 0.6064, 0.4243], ["O", "2i", 0.3577, 0.7215, 0.0059], ["O", "2i", 0.4196, 0.3317, 0.583], ["O", "2i", 0.4177, 0.5031, 0.1498], ["N", "2i", 0.3196, 0.3976, 0.8929], ["Cl", "2i", 0.1657, 0.2086, 0.4375]], "relaxed_in": "r²SCAN+rVV10", "before_relaxation": {"source": "a measured one from the Crystallography Open Database", "space_group": "P-1", "cell": {"a": 6.743, "b": 8.05, "c": 13.8, "alpha": 77.72, "beta": 88.48, "gamma": 66.35}, "sites": [["C", "2i", 0.02, 0.0048, 0.1559], ["C", "2i", 0.0525, 0.7173, 0.6542], ["C", "2i", 0.0632, 0.5881, 0.7414], ["C", "2i", 0.0983, 0.8753, 0.2449], ["C", "2i", 0.1436, 0.0954, 0.1094], ["C", "2i", 0.2103, 0.7852, 0.6307], ["C", "2i", 0.2486, 0.527, 0.8029], ["C", "2i", 0.3051, 0.8351, 0.2874], ["C", "2i", 0.3486, 0.0585, 0.1499], ["C", "2i", 0.3876, 0.6962, 0.3805], ["C", "2i", 0.3949, 0.7225, 0.6939], ["C", "2i", 0.41, 0.5909, 0.7779], ["C", "2i", 0.4276, 0.9284, 0.2378], ["C", "2i", 0.476, 0.6189, 0.0798], ["H", "2i", 0.0444, 0.7107, 0.3431], ["H", "2i", 0.0485, 0.4547, 0.2427], ["H", "2i", 0.0535, 0.7564, 0.9915], ["H", "2i", 0.1186, 0.969, 0.8731], ["H", "2i", 0.1926, 0.8753, 0.571], ["H", "2i", 0.2526, 0.3365, 0.927], ["H", "2i", 0.3805, 0.4214, 0.5335], ["H", "2i", 0.4324, 0.0985, 0.7346], ["H", "2i", 0.4322, 0.1221, 0.1172], ["H", "2i", 0.4955, 0.2316, 0.3204], ["O", "2i", 0.0309, 0.2079, 0.7127], ["O", "2i", 0.0709, 0.2255, 0.0223], ["O", "2i", 0.2832, 0.609, 0.4239], ["O", "2i", 0.3568, 0.7171, 0.007], ["O", "2i", 0.4198, 0.3306, 0.5845], ["O", "2i", 0.4198, 0.5, 0.1502], ["N", "2i", 0.3239, 0.3978, 0.893], ["Cl", "2i", 0.1664, 0.2078, 0.4323]]}}, "values": {"formation_energy_eV_per_atom": -0.418, "energy_above_hull_meV_per_atom": 209, "cohesive_energy_eV_per_atom": 5.25, "band_gap_eV": 3.41, "gap_is_direct": true, "least_direct_gap_eV": 3.41, "density_g_per_cm3": 1.69, "volume_Å3_per_atom": 9.95, "magnetic_order": "none", "covalent_groups_of_non_metals_per_formula_unit": {"C7H6O4": 1, "C7H4ClNO2": 1}, "dimensions_of_bonding": 0, "is_polar": false, "nearest_neighbours_Å": {"H–O": 0.99, "H–N": 1.02, "C–H": 1.08, "C–O": 1.22, "C–C": 1.37, "C–Cl": 1.74}, "neighbours": {"C1, C3, C6, C9, C11 and C13": "1 H at 1.08 Å and 2 C at 1.37 to 1.41 Å (C–C–C 115 to 121°)", "C2": "2 C at 1.39 Å (123° apart) and 1 Cl at 1.74 Å", "C4, C5 and C12": "1 O at 1.34 to 1.38 Å and 2 C at 1.37 to 1.42 Å", "C7": "2 C at 1.38 and 1.39 Å and 1 N at 1.39 Å", "C8": "3 C (1 at 1.41, 1 at 1.42 and 1 at 1.45 Å)", "C10": "2 O at 1.25 and 1.31 Å (122° apart) and 1 C at 1.45 Å", "C14": "2 O at 1.22 and 1.37 Å and 1 N at 1.36 Å", "H1, H3 and H7": "1 O at 0.99 to 1.01 Å, facing 1 O at 1.62 to 1.71 Å (O–H···O 147 to 176°)", "H2, H4, H5, H8, H9 and H10": "1 C at 1.08 Å", "H6": "1 N at 1.02 Å, facing 1 O at 1.92 Å (N–H···O 172°)", "O1, O2 and O5": "1 H at 0.99 to 1.01 Å and 1 C at 1.31 to 1.35 Å", "O3 and O4": "1 C at 1.22 to 1.25 Å", "O6": "2 C at 1.37 and 1.38 Å (107° apart)", "N": "1 H at 1.02 Å and 2 C at 1.36 and 1.39 Å (C–N–C 109°)", "Cl": "1 C at 1.74 Å"}, "lowest_mixture_of_other_formulas": [{"formula": "C", "share_of_atoms": 0.391}, {"formula": "H2O", "space_group": "R-3", "share_of_atoms": 0.281, "formation_energy_eV_per_atom": -1.067, "structure_is_from": "the Materials Project"}, {"formula": "NH4Cl", "space_group": "P-43m", "share_of_atoms": 0.188, "formation_energy_eV_per_atom": -0.706, "structure_is_from": "the Materials Project"}, {"formula": "CO2", "space_group": "Pa-3", "share_of_atoms": 0.141, "formation_energy_eV_per_atom": -1.384, "structure_is_from": "the Materials Project"}], "energy_above_that_mixture_meV_per_atom": 209}, "measured": ["Measured at 173 K: a = 6.743 Å, b = 8.050 Å, c = 13.800 Å, α = 77.72°, β = 88.48° and γ = 66.35° (Childs and Hardcastle, CrystEngComm, 2007; COD 7202857). The relaxed volume is 4.8% smaller. In the measured cell, the relaxed fractional coordinates put every atom but H within 0.08 Å of its measured place, and every H within 0.24 Å. A measured place of H is often rough, above all where it was found with X-rays, which hardly see H and put it too near the atom that it is bonded to."], "notes_on_the_results": {"notes": ["DFT reaches this structure both by itself and after a learned potential has taken the relaxation's first steps. No distortion of lower symmetry was looked for, except any that an order of spins or orbitals brings, so the crystal may be unstable against one.", "The strongest bonds, judged by their lengths, form separate C₇H₆O₄ and C₇H₄O₂NCl groups, and the shortest contact between those is H–O at 1.62 Å. That joins two of one kind of part, and not parts of different kinds. Between atoms other than H it is O–O at 2.63 Å.", "No moments survive from a start with parallel spins.", "The band gap is direct, at the zone-boundary point k = (0.5, 0, 0). Here k is in the reciprocal axes of the conventional cell."]}, "run_times": {"relaxation_and_ground_state": ["The learned potential PET-MAD, first guess at the structure, which DFT may not use (64 atoms): 41 s on 4 vCPUs (Intel Xeon).", "r²SCAN+rVV10 single point, 2 runs (64 atoms, 18 k-points, spin-polarised): 11 to 19 s each on 16 vCPUs.", "r²SCAN+rVV10 relaxation, 4 runs (64 atoms): from 10 s (18 k-points, 2 steps) to 76 s (18 k-points, 15 steps) on 16 vCPUs, summing to 2.5 min.", "r²SCAN+rVV10 single point with band energies, 3 runs (64 atoms, 18 k-points): from 12 s (bands at 30 k-points) to 20 s (bands at 94 k-points) on 16 vCPUs (AMD EPYC), summing to 46 s.", "Together these used 63 vCPU-minutes."]}}